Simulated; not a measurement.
{"formula": "Sc2ZrB6", "space_group": "P6/mmm", "property": "orbital make-up of the electronic states", "method": {"name": "r²SCAN, with Löwdin's projections of the states", "program": "our DFT code", "known_error": "In our tests on 61 crystals, our DFT code and VASP agreed within 0.05 eV on a centre and 1 point on a share nine times in ten, but another choice of orbitals often changes a share by 10 to 60% of itself, and typically moves a centre by 0.1 eV, or by 0.3 for an early metal's d and 0.7 for a metal's p."}, "notes": ["Our DFT code projects the states on free atoms' orbitals, made orthogonal by Löwdin's method, and our own script averages over energy, so counts and shares are approximate.", "A shell's centre is the mean energy of the middle 80% of its filled states, over all its element's atoms, and its marks are the means around their 10% and 90% points. Its count includes its share of the bonds, so a formally empty shell has one too.", "Energies are from the Fermi level, and states are counted down to −17 eV. A shell may have gaps between its marks, so its centre is a mean and needn't be a level. Weight in a distant band can pull a mark far out, and the centre too.", "Densities of states are of both spins, and are converged to about 5%, except beside narrow peaks and in dips. Those at the Fermi level are averaged over about 0.1 eV, so beside a steep edge they take in its tail.", "The rest of the states lies in shells that aren't named, such as most elements' outer s, or in no orbital, as between the atoms. Most metals' empty p shells aren't projected on, so their neighbours' counts and shares take in part of that weight.", "The d shell of Sc is wide enough to take in part of the neighbours' states, so its weight in the filled states and at the Fermi level can be too high."], "structure": {"cell": {"a": 5.459, "c": 3.532}, "sites": [["Sc", "2c", "1/3", "2/3", 0], ["Zr", "1a", 0, 0, 0], ["B", "6k", 0.3338, 0, 0.5]], "relaxed_in": "r²SCAN", "starting_structure": "a calculated one from the Alexandria database"}, "values": {"filled_shells": {"Sc 3d": {"electrons_per_atom": 1.8, "centre_eV": -2.58, "lower_mark_eV": -8.0, "upper_mark_eV": -0.4}, "Zr 4d": {"electrons_per_atom": 2.9, "centre_eV": -2.97, "lower_mark_eV": -8.4, "upper_mark_eV": -0.5}, "B 2p": {"electrons_per_atom": 2.5, "centre_eV": -3.75, "lower_mark_eV": -8.3, "upper_mark_eV": -1.4}}, "states_at_the_fermi_level_per_eV_per_atom": 0.25, "mean_states_per_eV_per_atom_in_ranges_from_the_fermi_level": {"−1.5 to 0 eV": 0.28, "−0.3 to 0 eV": 0.24, "0 to 0.3 eV": 0.24, "0 to 1.5 eV": 0.14}, "shares_at_the_fermi_level_percent": {"Sc 3d": 46, "B 2p": 26, "Zr 4d": 24, "the rest": 4}, "states_at_the_fermi_level_per_eV_per_atom_of_its_element": {"Sc 3d": 0.52, "Zr 4d": 0.53, "B 2p": 0.097}}, "ground_state": {"method": "r²SCAN", "program": "our DFT code", "energy_above_hull_meV_per_atom": 2, "magnetic_order": "none"}, "notes_on_the_results": {"notes": ["Within 1.5 eV of the Fermi level the density of states, per eV and atom and averaged over about 0.1 eV, is highest (0.38) at the lower end of that range. Within 1.5 eV of the Fermi level it is lowest (0.064) at +1.25 eV."]}, "run_times": {"this_property": ["Our DFT code, r²SCAN single point with density of states (9 atoms, 640 k-points, 3,724-point k-mesh for the density of states): 21 s on 4 vCPUs (AMD EPYC)."]}}